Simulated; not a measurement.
{"formula": "SrCa2PdPt6B2", "space_group": "R-3m", "property": "orbital make-up of the electronic states", "method": {"name": "r²SCAN, with Löwdin's projections of the states", "program": "our DFT code", "known_error": "In our tests on 61 crystals, our DFT code and VASP agreed within 0.05 eV on a centre and 1 point on a share nine times in ten, but another choice of orbitals often changes a share by 10 to 60% of itself, and typically moves a centre by 0.1 eV, or by 0.3 for an early metal's d and 0.7 for a metal's p."}, "notes": ["Our DFT code projects the states on free atoms' orbitals, made orthogonal by Löwdin's method, and our own script averages over energy, so counts and shares are approximate.", "A shell's centre is the mean energy of the middle 80% of its filled states, over all its element's atoms, and its marks are the means around their 10% and 90% points. Its count includes its share of the bonds, so a formally empty shell has one too.", "Energies are from the Fermi level, and states are counted down to −12 eV, or −17 for B 2p. A shell may have gaps between its marks, so its centre is a mean and needn't be a level. Weight in a distant band can pull a mark far out, and the centre too.", "Densities of states are of both spins, and are converged to about 5%, except beside narrow peaks and in dips. Those at the Fermi level are averaged over about 0.1 eV, so beside a steep edge they take in its tail.", "The rest of the states lies in shells that aren't named, such as most elements' outer s, or in no orbital, as between the atoms. Most metals' empty p shells aren't projected on, so their neighbours' counts and shares take in part of that weight.", "The empty d shells of Sr and Ca are projected on for the shares, and not for the counts.", "The d shells of Sr and Ca are wide enough to take in part of the neighbours' states, so their weight at the Fermi level can be too high.", "These states are calculated without spin–orbit coupling, which would split Pt 5d."], "structure": {"cell": {"a": 5.544, "c": 22.733}, "sites": [["Sr", "3a", 0, 0, 0], ["Ca", "6c", 0, 0, 0.1449], ["Pd", "3b", 0, 0, 0.5], ["Pt", "18h", 0.1662, 0.8338, 0.3998], ["B", "6c", 0, 0, 0.3319]], "relaxed_in": "r²SCAN", "starting_structure": "a calculated one from the Open Quantum Materials Database"}, "values": {"filled_shells": {"Pd 4d": {"electrons_per_atom": 9.5, "centre_eV": -2.61, "lower_mark_eV": -4.3, "upper_mark_eV": -1.2}, "Pt 5d": {"electrons_per_atom": 9.0, "centre_eV": -3.71, "lower_mark_eV": -6.1, "upper_mark_eV": -1.7}, "B 2p": {"electrons_per_atom": 2.6, "centre_eV": -5.26, "lower_mark_eV": -7.5, "upper_mark_eV": -1.0}}, "states_at_the_fermi_level_per_eV_per_atom": 0.2, "mean_states_per_eV_per_atom_in_ranges_from_the_fermi_level": {"−1.5 to 0 eV": 0.46, "−0.3 to 0 eV": 0.21, "0 to 0.3 eV": 0.22, "0 to 1.5 eV": 0.33}, "shares_at_the_fermi_level_percent": {"Pt 5d": 29, "B 2p": 16, "Ca 3d": 14, "Pd 4d": 5, "Sr 4d": 4, "the rest": 30}, "states_at_the_fermi_level_per_eV_per_atom_of_its_element": {"Sr 4d": 0.11, "Ca 3d": 0.17, "Pd 4d": 0.12, "Pt 5d": 0.12, "B 2p": 0.19}}, "ground_state": {"method": "r²SCAN", "program": "our DFT code", "energy_above_hull_meV_per_atom": 15, "magnetic_order": "none"}, "notes_on_the_results": {"notes": ["Within 1.5 eV of the Fermi level the density of states, per eV and atom and averaged over about 0.1 eV, is highest (0.72) at the lower end of that range. Within 1.5 eV of the Fermi level it is lowest (0.18) at −0.05 eV."]}, "run_times": {"this_property": ["Our DFT code, r²SCAN single point with density of states, 2 runs (12 atoms, 8×8×8 k-mesh, 14×14×14 k-mesh for the density of states): 36 to 39 s each on 16 vCPUs (AMD EPYC).", "Of these, the runs added for the analysis of the shells (methods run: r²SCAN) used 9.6 vCPU-minutes.", "Of these, the runs added for the analysis of the Fermi level (methods run: r²SCAN) used 10 vCPU-minutes.", "A calculation may also rest on runs that weren't added for it."]}}